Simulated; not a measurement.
{"material": "Ag on InP(110)", "family": "semiconductors under one contact", "design": {"semiconductor": "InP", "face": "(110)", "contact": "Ag"}, "name": "Ag on InP(110)", "semiconductor": "InP", "semiconductor_face": "(110)", "contact": "Ag", "contact_structure": "fcc", "contact_space_group": "Fm-3m", "spin": "none, so any magnetic order is left out", "terminating_element": null, "segregated_element": null, "method": "Periodic cells of alternating semiconductor and contact, each with two interfaces and its own orientation of the contact, which takes the strain. The learned potential PET-MAD chose each cell's endings and arrangement. Our DFT code then relaxed all but the semiconductor's middle in r²SCAN (PAW, 480 eV). A barrier joins r²SCAN's Fermi level to the bulk's HSE06 band edges through the electrostatic potential in that middle, with spin–orbit coupling in the valence edge. It and the interface energy are means of the cell's two interfaces. The interface energy is against the bulk semiconductor and the strained contact, whose strain energy is the learned potential's, at the chemical potentials given, which are in the middle of any range that is left free, and against the pure element for any added atoms. That with no reservoir has each cell at the potentials that favour it least, of those that the two crystals allow. A relaxation has settled once its forces are under 0.12 eV/Å and the next step promises under 0.03 eV, or once they are under 0.35 eV/Å and two steps have gained under 0.03 eV.", "check_against_measurements": {"summary": "The calculated electron barriers were compared with 84 published values, for cleanly laid metals and a few silicides on 16 semiconductors, and their difference between two semiconductors under one contact was 0.42 eV off (root mean square), or 0.38 eV without two partly finished cases. Diamond, SiC, GaN and ZnO were then set aside, as their barriers had been 0.6 to 1.2 eV off in separate checks of changing the contact, and on the other eleven it was 0.30 eV off, against 0.58 eV for predicting none, with barriers that were 0.16 eV too low on average, and nearly 0.4 eV on ZnS, ZnTe and CdTe. The difference between two contacts on one III–V crystal was worse than predicting none, and so was that between two nitrides or other such compounds on Si or Ge. On Ge, counting a later comparison, six of the seven contacts that were calculated under 0.35 eV measure 0.49 to 0.60. The ordered alloys, InAs, GaSb, AlSb, AlP, BP, BAs, BeTe, CdSe, the polar faces of CdS, compound contacts on any of these but Si and Ge, hole barriers, interface energies and the effect of changing the face are unchecked.", "properties": {"electron barrier": {"bar": "missed, with an error in a change of 0.42 eV, against a bar of 0.40 and 1.50 for predicting no change, once two partly finished cases are counted", "least_change_taken_as_resolved": "0.45 eV"}}, "failed": {"a barrier's change between two contacts on one III–V crystal": "an error in a change of 0.22 eV, against a bar of 0.40 and 0.17 for predicting no change", "a barrier's change between two nitrides or other such compounds on Si or Ge": "an error in a change of 0.36 eV, against a bar of 0.40 and 0.26 for predicting no change"}}, "notes": ["every interface is clean and at 0 K; the search lets the outer 3 to 4 Å of each crystal mix, which for a reactive metal can take up most or all of the contact, as that may be only 11 Å thick", "the search is short and can miss the lowest arrangement, and the barriers have no image lowering or band bending", "the k-mesh is shifted to leave out the zone's centre, so states at a band's very edge aren't sampled; a negative barrier means that the Fermi level lies in the band, and its size is rough", "VASP supplied the band edges' small steps from the k-mesh to the true extrema, and the spin–orbit shift"], "electron_barrier_eV": 0.51, "hole_barrier_eV": 0.83, "hse06_band_gap_eV": 1.34, "interface_energy_J_per_m2": 0.81, "interface_energy_with_no_reservoir_J_per_m2": 0.82, "values_are": "means over the cells", "cells_without_a_result": 0, "barrier_standard_error_eV": 0.07, "barrier_standard_error_is": "from the 0.14 eV by which such a contact's cells usually scatter", "chemical_potentials_against_the_elements_eV": {"In": -0.38, "P": -0.38, "Ag": 0.0}, "cells": [{"contact_face": "(110)", "contact_strains_percent": [1.7, 1.7], "area_angstrom2": 49.3, "formula": "Ag32In24P24", "electron_barrier_eV": 0.59, "hole_barrier_eV": 0.74, "interface_energy_J_per_m2": 0.73, "k_mesh": [4, 4, 1], "largest_force_eV_per_angstrom": 0.032, "relaxation_settled": true, "thickest_mixed_layer_angstrom": 0.0, "contact_atoms": 32, "contact_atoms_over_3.6_angstrom_from_the_semiconductors": 20, "structure_from_the_learned_potential": {"lattice_angstrom": [[4.174, 5.904, 0.0], [-4.174, 5.904, 0.0], [-2.123, -0.022, 36.552]], "species": ["Ag", "Ag", "Ag", "Ag", "Ag", "Ag", "Ag", "Ag", "Ag", "Ag", "In", "In", "P", "P", "P", "P", "In", "In", "P", "P", "In", "In", "In", "In", "P", "P", "In", "In", "P", "P", "In", "In", "P", "P", "In", "In", "P", "P", "In", "In", "P", "P", "In", "In", "P", "P", "In", "In", "P", "P", "In", "In", "P", "P", "P", "P", "In", "In", "Ag", "Ag", "Ag", "Ag", "Ag", "Ag", "Ag", "Ag", "Ag", "Ag", "Ag", "Ag", "Ag", "Ag", "Ag", "Ag", "Ag", "Ag", "Ag", "Ag", "Ag", "Ag"], "cartesian_positions_angstrom": [[-0.901, 9.223, -15.464], [-0.9, 3.319, -15.464], [3.261, 6.269, -15.352], [-0.913, 6.268, -15.351], [-3.052, 4.821, -13.992], [1.123, 4.822, -13.992], [1.205, 7.761, -13.953], [1.204, 1.857, -13.953], [-0.912, 9.314, -12.649], [-0.912, 3.412, -12.649], [-0.012, 11.751, -11.579], [-0.012, 5.848, -11.579], [2.104, 7.383, -11.515], [-2.071, 7.383, -11.515], [0.002, 10.34, -9.401], [0.003, 4.437, -9.4], [2.076, 8.862, -9.396], [2.076, 2.957, -9.395], [2.096, 7.381, -7.306], [-2.079, 7.381, -7.305], [0.007, 11.811, -7.306], [0.008, 5.908, -7.305], [-2.087, 8.855, -5.218], [-2.087, 2.952, -5.218], [0.0, 10.331, -5.218], [0.0, 4.428, -5.218], [-4.174, 5.904, -3.131], [0.0, 5.904, -3.131], [-2.087, 7.38, -3.131], [2.087, 7.38, -3.131], [-2.087, 8.855, -1.044], [-2.087, 2.952, -1.044], [0.0, 10.331, -1.044], [0.0, 4.428, -1.044], [-4.174, 5.904, 1.044], [0.0, 5.904, 1.044], [-2.087, 7.38, 1.044], [2.087, 7.38, 1.044], [-2.087, 8.855, 3.131], [-2.087, 2.952, 3.131], [0.0, 10.331, 3.131], [0.0, 4.428, 3.131], [-4.174, 5.904, 5.218], [0.0, 5.904, 5.218], [-2.087, 7.38, 5.218], [2.087, 7.38, 5.218], [2.082, 8.858, 7.307], [-2.092, 8.858, 7.307], [-0.004, 4.427, 7.304], [-0.004, 10.331, 7.304], [4.141, 5.903, 9.397], [-0.033, 5.904, 9.398], [-2.108, 7.381, 9.399], [2.067, 7.382, 9.398], [-0.013, 10.326, 11.514], [-0.013, 4.423, 11.514], [-2.13, 8.789, 11.579], [2.044, 8.789, 11.579], [-3.034, 6.355, 12.652], [1.139, 6.356, 12.653], [3.259, 4.797, 13.95], [-0.916, 4.796, 13.95], [-0.999, 1.86, 13.994], [-0.999, 7.764, 13.995], [1.138, 3.303, 15.352], [1.138, 9.207, 15.352], [-3.025, 6.256, 15.464], [1.15, 6.256, 15.465], [-0.923, 1.825, 16.857], [-0.945, 4.762, 16.804], [-0.923, 7.728, 16.857], [3.23, 4.761, 16.803], [1.155, 9.196, 18.244], [-3.02, 6.244, 18.308], [1.155, 3.293, 18.244], [1.154, 6.244, 18.308], [3.252, 4.773, 19.696], [-0.944, 1.805, 19.749], [-0.922, 4.774, 19.696], [-0.944, 7.709, 19.749]]}, "structure_relaxed_in_r2scan": {"lattice_angstrom": [[4.174, 5.904, 0.0], [-4.174, 5.904, 0.0], [-2.118, -0.029, 36.505]], "species": ["Ag", "Ag", "Ag", "Ag", "Ag", "Ag", "Ag", "Ag", "Ag", "Ag", "In", "In", "P", "P", "P", "P", "In", "In", "P", "P", "In", "In", "In", "In", "P", "P", "In", "In", "P", "P", "In", "In", "P", "P", "In", "In", "P", "P", "In", "In", "P", "P", "In", "In", "P", "P", "In", "In", "P", "P", "In", "In", "P", "P", "P", "P", "In", "In", "Ag", "Ag", "Ag", "Ag", "Ag", "Ag", "Ag", "Ag", "Ag", "Ag", "Ag", "Ag", "Ag", "Ag", "Ag", "Ag", "Ag", "Ag", "Ag", "Ag", "Ag", "Ag"], "cartesian_positions_angstrom": [[-0.916, 9.238, -15.476], [-0.915, 3.334, -15.476], [3.25, 6.283, -15.345], [-0.925, 6.283, -15.345], [-3.07, 4.823, -14.028], [1.105, 4.823, -14.027], [1.185, 7.772, -13.968], [1.185, 1.868, -13.967], [-0.927, 9.337, -12.674], [-0.927, 3.434, -12.674], [0.002, 11.739, -11.587], [0.002, 5.836, -11.587], [2.122, 7.393, -11.541], [-2.053, 7.393, -11.541], [0.009, 10.334, -9.386], [0.009, 4.431, -9.386], [2.083, 8.85, -9.399], [2.083, 2.946, -9.399], [2.099, 7.378, -7.306], [-2.075, 7.378, -7.306], [0.013, 11.806, -7.305], [0.013, 5.903, -7.305], [-2.087, 8.855, -5.218], [-2.087, 2.952, -5.218], [0.0, 10.331, -5.218], [0.0, 4.428, -5.218], [-4.174, 5.904, -3.131], [0.0, 5.904, -3.131], [-2.087, 7.38, -3.131], [2.087, 7.38, -3.131], [-2.087, 8.855, -1.044], [-2.087, 2.952, -1.044], [0.0, 10.331, -1.044], [0.0, 4.428, -1.044], [-4.174, 5.904, 1.044], [0.0, 5.904, 1.044], [-2.087, 7.38, 1.044], [2.087, 7.38, 1.044], [-2.087, 8.855, 3.131], [-2.087, 2.952, 3.131], [0.0, 10.331, 3.131], [0.0, 4.428, 3.131], [-4.174, 5.904, 5.218], [0.0, 5.904, 5.218], [-2.087, 7.38, 5.218], [2.087, 7.38, 5.218], [2.09, 8.852, 7.307], [-2.085, 8.852, 7.307], [0.001, 4.425, 7.306], [0.001, 10.328, 7.306], [4.151, 5.894, 9.401], [-0.023, 5.894, 9.401], [-2.097, 7.379, 9.387], [2.077, 7.379, 9.387], [0.009, 10.339, 11.543], [0.009, 4.435, 11.543], [-2.111, 8.779, 11.59], [2.064, 8.779, 11.59], [-3.045, 6.378, 12.681], [1.128, 6.378, 12.681], [3.241, 4.808, 13.973], [-0.933, 4.808, 13.974], [-1.015, 1.86, 14.036], [-1.015, 7.764, 14.036], [1.129, 3.315, 15.354], [1.129, 9.218, 15.354], [-3.034, 6.268, 15.485], [1.14, 6.268, 15.485], [-0.917, 1.833, 16.89], [-0.962, 4.77, 16.808], [-0.917, 7.736, 16.89], [3.213, 4.769, 16.808], [1.153, 9.202, 18.225], [-3.022, 6.25, 18.291], [1.153, 3.299, 18.225], [1.153, 6.25, 18.291], [3.258, 4.78, 19.626], [-0.961, 1.812, 19.708], [-0.917, 4.78, 19.627], [-0.961, 7.716, 19.708]]}}, {"contact_face": "(100)", "contact_strains_percent": [1.7, -4.1], "area_angstrom2": 98.6, "formula": "Ag84In48P48", "electron_barrier_eV": 0.47, "hole_barrier_eV": 0.87, "interface_energy_J_per_m2": 0.85, "k_mesh": [4, 2, 1], "largest_force_eV_per_angstrom": 0.036, "relaxation_settled": true, "thickest_mixed_layer_angstrom": 0.0, "contact_atoms": 84, "contact_atoms_over_3.6_angstrom_from_the_semiconductors": 60, "structure_from_the_learned_potential": {"lattice_angstrom": [[8.349, 0.0, 0.0], [0.0, 11.807, 0.0], [-2.106, 4.903, 40.163]], "species": ["Ag", "Ag", "Ag", "Ag", "Ag", "Ag", "Ag", "Ag", "Ag", "Ag", "Ag", "Ag", "Ag", "Ag", "Ag", "Ag", "Ag", "Ag", "Ag", "Ag", "Ag", "Ag", "Ag", "Ag", "P", "P", "P", "P", "In", "In", "In", "In", "In", "In", "In", "In", "P", "P", "P", "P", "P", "P", "P", "P", "In", "In", "In", "In", "In", "In", "In", "In", "P", "P", "P", "P", "In", "In", "In", "In", "P", "P", "P", "P", "In", "In", "In", "In", "P", "P", "P", "P", "In", "In", "In", "In", "P", "P", "P", "P", "In", "In", "In", "In", "P", "P", "P", "P", "In", "In", "In", "In", "P", "P", "P", "P", "In", "In", "In", "In", "P", "P", "P", "P", "P", "P", "P", "P", "In", "In", "In", "In", "In", "In", "In", "In", "P", "P", "P", "P", "Ag", "Ag", "Ag", "Ag", "Ag", "Ag", "Ag", "Ag", "Ag", "Ag", "Ag", "Ag", "Ag", "Ag", "Ag", "Ag", "Ag", "Ag", "Ag", "Ag", "Ag", "Ag", "Ag", "Ag", "Ag", "Ag", "Ag", "Ag", "Ag", "Ag", "Ag", "Ag", "Ag", "Ag", "Ag", "Ag", "Ag", "Ag", "Ag", "Ag", "Ag", "Ag", "Ag", "Ag", "Ag", "Ag", "Ag", "Ag", "Ag", "Ag", "Ag", "Ag", "Ag", "Ag", "Ag", "Ag", "Ag", "Ag", "Ag", "Ag"], "cartesian_positions_angstrom": [[5.214, 6.831, -15.884], [1.039, 6.831, -15.884], [7.346, 0.928, -15.884], [3.171, 0.929, -15.884], [5.222, 2.875, -15.876], [3.164, 8.778, -15.876], [7.339, 8.779, -15.875], [1.046, 2.875, -15.874], [3.12, 4.8, -15.857], [5.265, 10.704, -15.858], [1.09, 10.704, -15.858], [7.294, 4.801, -15.857], [3.111, 6.807, -13.869], [5.276, 0.903, -13.869], [7.285, 6.807, -13.869], [1.101, 0.901, -13.868], [3.224, 10.724, -13.814], [5.162, 4.82, -13.81], [7.397, 10.723, -13.813], [0.989, 4.822, -13.809], [5.289, 8.834, -13.591], [1.116, 8.835, -13.59], [3.097, 2.931, -13.59], [7.273, 2.932, -13.589], [1.971, 7.46, -11.561], [2.224, 1.564, -11.56], [6.398, 1.564, -11.56], [6.146, 7.46, -11.561], [4.268, 11.811, -11.411], [4.101, 5.902, -11.41], [0.093, 11.811, -11.41], [8.276, 5.902, -11.409], [2.157, 8.852, -9.422], [6.332, 8.852, -9.422], [2.032, 2.95, -9.418], [6.206, 2.95, -9.419], [4.247, 10.322, -9.371], [4.119, 4.419, -9.367], [0.072, 10.322, -9.37], [8.294, 4.419, -9.368], [2.102, 7.387, -7.318], [6.277, 7.388, -7.318], [2.083, 1.482, -7.318], [6.257, 1.483, -7.318], [8.348, 11.819, -7.292], [4.174, 11.819, -7.292], [8.358, 5.918, -7.29], [4.183, 5.917, -7.29], [2.087, 2.952, -5.218], [2.087, 8.855, -5.218], [6.262, 2.952, -5.218], [6.262, 8.855, -5.218], [0.0, 10.331, -5.218], [0.0, 4.428, -5.218], [4.174, 10.331, -5.218], [4.174, 4.428, -5.218], [4.174, 5.904, -3.131], [4.174, 0.0, -3.131], [0.0, 5.904, -3.131], [0.0, 0.0, -3.131], [2.087, 1.476, -3.131], [2.087, 7.38, -3.131], [6.262, 1.476, -3.131], [6.262, 7.38, -3.131], [6.262, 8.855, -1.044], [6.262, 2.952, -1.044], [2.087, 8.855, -1.044], [2.087, 2.952, -1.044], [4.174, 4.428, -1.044], [4.174, 10.331, -1.044], [0.0, 4.428, -1.044], [0.0, 10.331, -1.044], [0.0, 0.0, 1.044], [0.0, 5.904, 1.044], [4.174, 0.0, 1.044], [4.174, 5.904, 1.044], [6.262, 7.38, 1.044], [6.262, 1.476, 1.044], [2.087, 7.38, 1.044], [2.087, 1.476, 1.044], [2.087, 2.952, 3.131], [2.087, 8.855, 3.131], [6.262, 2.952, 3.131], [6.262, 8.855, 3.131], [0.0, 10.331, 3.131], [0.0, 4.428, 3.131], [4.174, 10.331, 3.131], [4.174, 4.428, 3.131], [4.174, 5.904, 5.218], [4.174, 0.0, 5.218], [0.0, 5.904, 5.218], [0.0, 0.0, 5.218], [2.087, 1.476, 5.218], [2.087, 7.38, 5.218], [6.262, 1.476, 5.218], [6.262, 7.38, 5.218], [2.085, 2.964, 7.292], [2.076, 8.867, 7.292], [6.251, 8.867, 7.292], [6.26, 2.963, 7.293], [4.16, 10.337, 7.317], [8.335, 10.338, 7.317], [4.179, 4.434, 7.317], [0.004, 4.434, 7.317], [2.012, 1.461, 9.366], [6.187, 1.461, 9.366], [6.316, 7.364, 9.366], [2.142, 7.364, 9.366], [8.275, 11.801, 9.422], [4.1, 11.801, 9.422], [0.052, 5.896, 9.423], [4.226, 5.896, 9.423], [6.322, 8.844, 11.412], [6.172, 2.941, 11.411], [2.148, 8.844, 11.412], [1.997, 2.94, 11.412], [4.28, 10.405, 11.559], [0.106, 10.405, 11.559], [4.041, 4.5, 11.559], [8.216, 4.501, 11.559], [0.988, 11.769, 13.586], [5.165, 11.768, 13.587], [3.174, 5.864, 13.59], [7.349, 5.866, 13.59], [3.054, 1.85, 13.807], [5.281, 7.756, 13.809], [7.228, 1.852, 13.807], [1.11, 7.755, 13.81], [3.164, 9.745, 13.866], [7.34, 9.74, 13.866], [5.172, 3.838, 13.867], [0.997, 3.838, 13.868], [7.328, 7.734, 15.856], [1.01, 1.831, 15.856], [5.184, 1.832, 15.856], [3.155, 7.736, 15.856], [7.286, 11.714, 15.871], [5.228, 5.81, 15.872], [1.054, 5.81, 15.873], [3.111, 11.714, 15.874], [5.236, 9.766, 15.881], [3.103, 3.861, 15.882], [7.278, 3.862, 15.882], [1.06, 9.766, 15.882], [5.208, 3.828, 17.968], [1.033, 3.828, 17.968], [7.308, 5.807, 17.985], [5.224, 7.771, 17.978], [3.133, 5.807, 17.985], [1.049, 7.771, 17.978], [7.309, 9.732, 17.967], [5.209, 11.711, 17.986], [3.134, 9.732, 17.968], [1.034, 11.711, 17.986], [7.293, 1.868, 17.978], [3.119, 1.868, 17.978], [5.219, 5.8, 20.082], [1.044, 5.8, 20.082], [7.304, 7.77, 20.082], [5.215, 9.741, 20.076], [3.13, 7.77, 20.082], [1.041, 9.741, 20.076], [7.3, 11.704, 20.082], [5.215, 1.866, 20.083], [3.125, 11.704, 20.082], [1.04, 1.866, 20.083], [7.304, 3.837, 20.076], [3.129, 3.837, 20.076], [5.212, 7.776, 22.173], [1.037, 7.776, 22.173], [7.295, 9.74, 22.184], [5.209, 11.7, 22.193], [3.121, 9.74, 22.184], [1.034, 11.7, 22.193], [7.309, 1.872, 22.173], [5.226, 3.836, 22.184], [3.134, 1.873, 22.173], [1.051, 3.837, 22.184], [7.312, 5.797, 22.193], [3.137, 5.797, 22.192]]}, "structure_relaxed_in_r2scan": {"lattice_angstrom": [[8.349, 0.0, 0.0], [0.0, 11.807, 0.0], [-2.106, 4.916, 40.199]], "species": ["Ag", "Ag", "Ag", "Ag", "Ag", "Ag", "Ag", "Ag", "Ag", "Ag", "Ag", "Ag", "Ag", "Ag", "Ag", "Ag", "Ag", "Ag", "Ag", "Ag", "Ag", "Ag", "Ag", "Ag", "P", "P", "P", "P", "In", "In", "In", "In", "In", "In", "In", "In", "P", "P", "P", "P", "P", "P", "P", "P", "In", "In", "In", "In", "In", "In", "In", "In", "P", "P", "P", "P", "In", "In", "In", "In", "P", "P", "P", "P", "In", "In", "In", "In", "P", "P", "P", "P", "In", "In", "In", "In", "P", "P", "P", "P", "In", "In", "In", "In", "P", "P", "P", "P", "In", "In", "In", "In", "P", "P", "P", "P", "In", "In", "In", "In", "P", "P", "P", "P", "P", "P", "P", "P", "In", "In", "In", "In", "In", "In", "In", "In", "P", "P", "P", "P", "Ag", "Ag", "Ag", "Ag", "Ag", "Ag", "Ag", "Ag", "Ag", "Ag", "Ag", "Ag", "Ag", "Ag", "Ag", "Ag", "Ag", "Ag", "Ag", "Ag", "Ag", "Ag", "Ag", "Ag", "Ag", "Ag", "Ag", "Ag", "Ag", "Ag", "Ag", "Ag", "Ag", "Ag", "Ag", "Ag", "Ag", "Ag", "Ag", "Ag", "Ag", "Ag", "Ag", "Ag", "Ag", "Ag", "Ag", "Ag", "Ag", "Ag", "Ag", "Ag", "Ag", "Ag", "Ag", "Ag", "Ag", "Ag", "Ag", "Ag"], "cartesian_positions_angstrom": [[5.22, 6.826, -15.889], [1.045, 6.826, -15.889], [7.334, 0.923, -15.888], [3.16, 0.923, -15.888], [5.222, 2.855, -15.894], [3.159, 8.758, -15.896], [7.333, 8.758, -15.896], [1.046, 2.855, -15.894], [3.117, 4.784, -15.868], [5.263, 10.689, -15.868], [1.089, 10.688, -15.868], [7.291, 4.784, -15.868], [3.111, 6.787, -13.892], [5.268, 0.882, -13.89], [7.285, 6.787, -13.892], [1.094, 0.882, -13.89], [3.232, 10.702, -13.822], [5.148, 4.799, -13.82], [7.405, 10.701, -13.822], [0.974, 4.8, -13.82], [5.293, 8.821, -13.608], [1.119, 8.821, -13.607], [3.085, 2.919, -13.606], [7.26, 2.919, -13.605], [1.991, 7.471, -11.564], [2.2, 1.573, -11.563], [6.375, 1.573, -11.563], [6.165, 7.471, -11.564], [4.241, 11.803, -11.422], [4.124, 5.895, -11.422], [0.066, 11.803, -11.422], [8.298, 5.895, -11.422], [2.164, 8.854, -9.428], [6.338, 8.854, -9.428], [2.023, 2.952, -9.425], [6.198, 2.952, -9.425], [4.248, 10.328, -9.365], [4.113, 4.425, -9.363], [0.074, 10.328, -9.365], [8.287, 4.424, -9.363], [2.098, 7.392, -7.317], [6.273, 7.392, -7.317], [2.084, 1.488, -7.317], [6.258, 1.488, -7.317], [8.35, 11.824, -7.295], [4.175, 11.824, -7.295], [8.356, 5.922, -7.294], [4.182, 5.922, -7.294], [2.087, 2.952, -5.218], [2.087, 8.855, -5.218], [6.262, 2.952, -5.218], [6.262, 8.855, -5.218], [0.0, 10.331, -5.218], [0.0, 4.428, -5.218], [4.174, 10.331, -5.218], [4.174, 4.428, -5.218], [4.174, 5.904, -3.131], [4.174, 0.0, -3.131], [0.0, 5.904, -3.131], [0.0, 0.0, -3.131], [2.087, 1.476, -3.131], [2.087, 7.38, -3.131], [6.262, 1.476, -3.131], [6.262, 7.38, -3.131], [6.262, 8.855, -1.044], [6.262, 2.952, -1.044], [2.087, 8.855, -1.044], [2.087, 2.952, -1.044], [4.174, 4.428, -1.044], [4.174, 10.331, -1.044], [0.0, 4.428, -1.044], [0.0, 10.331, -1.044], [0.0, 0.0, 1.044], [0.0, 5.904, 1.044], [4.174, 0.0, 1.044], [4.174, 5.904, 1.044], [6.262, 7.38, 1.044], [6.262, 1.476, 1.044], [2.087, 7.38, 1.044], [2.087, 1.476, 1.044], [2.087, 2.952, 3.131], [2.087, 8.855, 3.131], [6.262, 2.952, 3.131], [6.262, 8.855, 3.131], [0.0, 10.331, 3.131], [0.0, 4.428, 3.131], [4.174, 10.331, 3.131], [4.174, 4.428, 3.131], [4.174, 5.904, 5.218], [4.174, 0.0, 5.218], [0.0, 5.904, 5.218], [0.0, 0.0, 5.218], [2.087, 1.476, 5.218], [2.087, 7.38, 5.218], [6.262, 1.476, 5.218], [6.262, 7.38, 5.218], [2.087, 2.967, 7.293], [2.078, 8.87, 7.293], [6.253, 8.87, 7.293], [6.262, 2.967, 7.293], [4.161, 10.34, 7.313], [8.336, 10.34, 7.313], [4.179, 4.436, 7.314], [0.004, 4.436, 7.314], [2.012, 1.465, 9.356], [6.187, 1.465, 9.356], [6.321, 7.368, 9.357], [2.146, 7.368, 9.357], [8.273, 11.802, 9.42], [4.098, 11.802, 9.42], [0.06, 5.898, 9.421], [4.234, 5.898, 9.422], [6.315, 8.841, 11.411], [6.189, 2.937, 11.411], [2.141, 8.841, 11.412], [2.014, 2.936, 11.412], [4.278, 10.416, 11.552], [0.104, 10.416, 11.552], [4.052, 4.511, 11.553], [8.226, 4.511, 11.553], [0.972, 11.767, 13.598], [5.148, 11.767, 13.598], [3.188, 5.862, 13.6], [7.363, 5.863, 13.599], [3.038, 1.831, 13.807], [5.297, 7.735, 13.808], [7.213, 1.832, 13.807], [1.124, 7.735, 13.808], [3.156, 9.739, 13.874], [7.331, 9.737, 13.873], [5.179, 3.834, 13.874], [1.005, 3.834, 13.874], [7.329, 7.734, 15.849], [1.008, 1.831, 15.849], [5.182, 1.831, 15.849], [3.155, 7.735, 15.85], [7.29, 11.702, 15.877], [5.221, 5.798, 15.878], [1.047, 5.798, 15.878], [3.116, 11.702, 15.878], [5.229, 9.77, 15.877], [3.108, 3.865, 15.878], [7.282, 3.866, 15.878], [1.055, 9.77, 15.878], [5.209, 3.821, 17.972], [1.034, 3.821, 17.972], [7.3, 5.811, 17.995], [5.216, 7.769, 17.975], [3.126, 5.811, 17.995], [1.042, 7.769, 17.975], [7.305, 9.725, 17.971], [5.213, 11.715, 17.995], [3.13, 9.725, 17.972], [1.038, 11.715, 17.995], [7.297, 1.865, 17.975], [3.123, 1.866, 17.975], [5.214, 5.798, 20.09], [1.039, 5.797, 20.09], [7.302, 7.771, 20.1], [5.214, 9.736, 20.076], [3.128, 7.771, 20.1], [1.04, 9.736, 20.076], [7.302, 11.7, 20.09], [5.213, 1.867, 20.1], [3.127, 11.701, 20.09], [1.038, 1.867, 20.1], [7.301, 3.833, 20.076], [3.127, 3.833, 20.076], [5.214, 7.776, 22.182], [1.04, 7.776, 22.182], [7.3, 9.742, 22.205], [5.212, 11.693, 22.209], [3.125, 9.742, 22.205], [1.038, 11.693, 22.209], [7.302, 1.873, 22.182], [5.217, 3.839, 22.204], [3.128, 1.873, 22.182], [1.043, 3.839, 22.204], [7.304, 5.79, 22.209], [3.13, 5.79, 22.209]]}}, {"contact_face": "(110)", "contact_strains_percent": [1.7, 1.7], "area_angstrom2": 73.9, "formula": "Ag51In36P35", "electron_barrier_eV": 0.47, "hole_barrier_eV": 0.87, "interface_energy_J_per_m2": 0.89, "k_mesh": [4, 4, 1], "largest_force_eV_per_angstrom": 0.038, "relaxation_settled": true, "thickest_mixed_layer_angstrom": 0.0, "contact_atoms": 51, "contact_atoms_over_3.6_angstrom_from_the_semiconductors": 33, "structure_from_the_learned_potential": {"lattice_angstrom": [[4.174, 5.904, 0.0], [-8.349, 5.904, 0.0], [-4.62, -0.622, 37.234]], "species": ["Ag", "Ag", "Ag", "Ag", "Ag", "Ag", "Ag", "Ag", "Ag", "Ag", "Ag", "Ag", "Ag", "Ag", "In", "P", "P", "In", "In", "In", "P", "In", "P", "In", "P", "P", "P", "In", "In", "In", "P", "In", "In", "In", "P", "P", "P", "In", "In", "In", "P", "P", "P", "In", "In", "In", "P", "P", "P", "In", "In", "In", "P", "P", "P", "In", "In", "In", "P", "P", "P", "In", "In", "In", "P", "P", "P", "P", "In", "In", "P", "P", "In", "In", "P", "In", "P", "P", "In", "P", "In", "In", "P", "P", "In", "Ag", "Ag", "Ag", "Ag", "Ag", "Ag", "Ag", "Ag", "Ag", "Ag", "Ag", "Ag", "Ag", "Ag", "Ag", "Ag", "Ag", "Ag", "Ag", "Ag", "Ag", "Ag", "Ag", "Ag", "Ag", "Ag", "Ag", "Ag", "Ag", "Ag", "Ag", "Ag", "Ag", "Ag", "Ag", "Ag", "Ag"], "cartesian_positions_angstrom": [[-2.995, 9.356, -15.077], [-5.79, 8.323, -15.019], [-4.305, 4.407, -14.97], [-1.553, 5.384, -14.976], [1.174, 6.398, -14.966], [-0.171, 1.418, -14.955], [-3.653, 6.916, -13.727], [0.489, 3.906, -13.597], [-6.413, 5.759, -13.58], [3.194, 4.839, -13.584], [-0.913, 7.962, -13.555], [-2.257, 2.989, -13.544], [-3.184, 9.353, -12.209], [-5.972, 8.154, -12.18], [0.203, 5.802, -11.601], [-1.993, 1.58, -11.546], [-2.111, 7.156, -11.409], [-4.441, 5.744, -11.418], [0.282, 0.38, -11.324], [-6.269, 8.814, -9.541], [-4.152, 10.38, -9.431], [-2.047, 2.976, -9.417], [0.032, 4.457, -9.405], [-2.126, 8.79, -9.352], [-4.215, 4.355, -9.338], [-6.251, 7.427, -7.353], [-2.073, 1.496, -7.315], [0.026, 5.907, -7.311], [-4.155, 11.823, -7.3], [-4.209, 5.911, -7.29], [-2.097, 7.338, -7.271], [-2.087, 8.855, -5.218], [-6.262, 8.855, -5.218], [-2.087, 2.952, -5.218], [-4.174, 4.428, -5.218], [-4.174, 10.331, -5.218], [0.0, 4.428, -5.218], [-4.174, 5.904, -3.131], [-4.174, 11.807, -3.131], [0.0, 5.904, -3.131], [-2.087, 7.38, -3.131], [-6.262, 7.38, -3.131], [2.087, 7.38, -3.131], [-2.087, 8.855, -1.044], [-6.262, 8.855, -1.044], [-2.087, 2.952, -1.044], [-4.174, 4.428, -1.044], [-4.174, 10.331, -1.044], [0.0, 4.428, -1.044], [-4.174, 5.904, 1.044], [-8.349, 5.904, 1.044], [0.0, 5.904, 1.044], [-2.087, 7.38, 1.044], [-6.262, 7.38, 1.044], [2.087, 7.38, 1.044], [-2.087, 8.855, 3.131], [-6.262, 8.855, 3.131], [-2.087, 2.952, 3.131], [-4.174, 4.428, 3.131], [-4.174, 10.331, 3.131], [0.0, 4.428, 3.131], [-4.174, 5.904, 5.218], [-8.349, 5.904, 5.218], [0.0, 5.904, 5.218], [-2.087, 7.38, 5.218], [-6.262, 7.38, 5.218], [2.087, 7.38, 5.218], [-4.178, 10.31, 7.278], [2.076, 2.957, 7.283], [-2.094, 2.975, 7.294], [0.007, 4.438, 7.315], [-4.194, 4.43, 7.321], [-2.09, 8.832, 7.343], [4.142, 5.916, 9.322], [-6.283, 7.364, 9.367], [0.012, 5.938, 9.395], [-2.083, 1.533, 9.409], [-2.11, 7.329, 9.426], [-4.206, 5.849, 9.461], [-4.052, 10.115, 11.301], [1.98, 3.082, 11.316], [-2.05, 3.097, 11.481], [-4.268, 4.419, 11.59], [-0.043, 4.707, 11.641], [-2.018, 8.452, 11.756], [0.104, 0.55, 12.364], [-0.542, 6.556, 13.406], [-3.398, 5.915, 13.424], [-6.1, 4.924, 13.56], [-4.795, 9.777, 13.72], [0.679, 2.876, 13.736], [-2.021, 1.705, 13.81], [-2.613, 8.196, 14.821], [-4.086, 3.284, 14.936], [-5.497, 7.318, 14.98], [-1.389, 4.304, 15.074], [1.448, 5.233, 15.138], [0.127, 0.351, 15.159], [-3.433, 5.806, 16.366], [-0.618, 6.771, 16.392], [-6.163, 4.735, 16.407], [-4.767, 9.657, 16.494], [0.748, 2.818, 16.542], [-2.019, 1.831, 16.564], [1.466, 5.278, 17.967], [-2.698, 8.197, 17.864], [-1.335, 4.342, 17.921], [0.076, 0.318, 17.952], [-5.508, 7.2, 17.91], [-4.101, 3.326, 17.871], [0.758, 2.81, 19.35], [-3.428, 5.776, 19.329], [-2.013, 1.853, 19.377], [-4.793, 9.649, 19.348], [-6.188, 4.744, 19.327], [-0.625, 6.771, 19.336], [0.081, 0.324, 20.751], [-4.118, 3.292, 20.776], [1.471, 5.262, 20.795], [-5.494, 7.225, 20.824], [-2.698, 8.202, 20.822], [-1.363, 4.326, 20.786]]}, "structure_relaxed_in_r2scan": {"lattice_angstrom": [[4.174, 5.904, 0.0], [-8.349, 5.904, 0.0], [-4.636, -0.632, 37.232]], "species": ["Ag", "Ag", "Ag", "Ag", "Ag", "Ag", "Ag", "Ag", "Ag", "Ag", "Ag", "Ag", "Ag", "Ag", "In", "P", "P", "In", "In", "In", "P", "In", "P", "In", "P", "P", "P", "In", "In", "In", "P", "In", "In", "In", "P", "P", "P", "In", "In", "In", "P", "P", "P", "In", "In", "In", "P", "P", "P", "In", "In", "In", "P", "P", "P", "In", "In", "In", "P", "P", "P", "In", "In", "In", "P", "P", "P", "P", "In", "In", "P", "P", "In", "In", "P", "In", "P", "P", "In", "P", "In", "In", "P", "P", "In", "Ag", "Ag", "Ag", "Ag", "Ag", "Ag", "Ag", "Ag", "Ag", "Ag", "Ag", "Ag", "Ag", "Ag", "Ag", "Ag", "Ag", "Ag", "Ag", "Ag", "Ag", "Ag", "Ag", "Ag", "Ag", "Ag", "Ag", "Ag", "Ag", "Ag", "Ag", "Ag", "Ag", "Ag", "Ag", "Ag", "Ag"], "cartesian_positions_angstrom": [[-2.989, 9.355, -15.09], [-5.79, 8.334, -15.04], [-4.302, 4.402, -14.983], [-1.551, 5.383, -14.992], [1.174, 6.385, -14.981], [-0.164, 1.418, -14.971], [-3.656, 6.912, -13.746], [0.499, 3.886, -13.624], [-6.401, 5.761, -13.587], [3.208, 4.829, -13.619], [-0.915, 7.966, -13.568], [-2.259, 2.967, -13.586], [-3.196, 9.355, -12.223], [-5.986, 8.16, -12.174], [0.198, 5.78, -11.641], [-2.015, 1.594, -11.567], [-2.122, 7.182, -11.409], [-4.447, 5.778, -11.4], [0.256, 0.373, -11.368], [-6.271, 8.831, -9.527], [-4.15, 10.383, -9.443], [-2.048, 2.964, -9.418], [0.02, 4.462, -9.408], [-2.119, 8.787, -9.345], [-4.21, 4.358, -9.331], [-6.257, 7.42, -7.347], [-2.072, 1.489, -7.315], [0.024, 5.903, -7.312], [-4.154, 11.812, -7.301], [-4.208, 5.909, -7.288], [-2.097, 7.338, -7.266], [-2.087, 8.855, -5.218], [-6.262, 8.855, -5.218], [-2.087, 2.952, -5.218], [-4.174, 4.428, -5.218], [-4.174, 10.331, -5.218], [0.0, 4.428, -5.218], [-4.174, 5.904, -3.131], [-4.174, 11.807, -3.131], [0.0, 5.904, -3.131], [-2.087, 7.38, -3.131], [-6.262, 7.38, -3.131], [2.087, 7.38, -3.131], [-2.087, 8.855, -1.044], [-6.262, 8.855, -1.044], [-2.087, 2.952, -1.044], [-4.174, 4.428, -1.044], [-4.174, 10.331, -1.044], [0.0, 4.428, -1.044], [-4.174, 5.904, 1.044], [-8.349, 5.904, 1.044], [0.0, 5.904, 1.044], [-2.087, 7.38, 1.044], [-6.262, 7.38, 1.044], [2.087, 7.38, 1.044], [-2.087, 8.855, 3.131], [-6.262, 8.855, 3.131], [-2.087, 2.952, 3.131], [-4.174, 4.428, 3.131], [-4.174, 10.331, 3.131], [0.0, 4.428, 3.131], [-4.174, 5.904, 5.218], [-8.349, 5.904, 5.218], [0.0, 5.904, 5.218], [-2.087, 7.38, 5.218], [-6.262, 7.38, 5.218], [2.087, 7.38, 5.218], [-4.176, 10.309, 7.27], [2.079, 2.95, 7.291], [-2.091, 2.975, 7.293], [0.01, 4.441, 7.316], [-4.195, 4.432, 7.323], [-2.09, 8.83, 7.34], [4.146, 5.904, 9.315], [-6.283, 7.364, 9.375], [0.015, 5.944, 9.391], [-2.074, 1.534, 9.395], [-2.114, 7.332, 9.412], [-4.198, 5.839, 9.477], [-4.066, 10.12, 11.301], [1.959, 3.077, 11.344], [-2.016, 3.082, 11.485], [-4.254, 4.41, 11.616], [-0.041, 4.746, 11.655], [-2.017, 8.451, 11.755], [0.125, 0.566, 12.36], [-0.555, 6.56, 13.441], [-3.405, 5.925, 13.439], [-6.109, 4.934, 13.592], [-4.799, 9.759, 13.718], [0.692, 2.832, 13.777], [-2.019, 1.685, 13.809], [-2.604, 8.203, 14.833], [-4.087, 3.286, 14.948], [-5.496, 7.314, 15.015], [-1.387, 4.293, 15.063], [1.44, 5.228, 15.147], [0.13, 0.33, 15.169], [-3.434, 5.811, 16.37], [-0.621, 6.774, 16.401], [-6.155, 4.737, 16.422], [-4.768, 9.663, 16.488], [0.747, 2.817, 16.569], [-2.02, 1.826, 16.548], [1.479, 5.275, 17.972], [-2.707, 8.196, 17.87], [-1.353, 4.336, 17.906], [0.075, 0.334, 17.95], [-5.504, 7.205, 17.93], [-4.101, 3.32, 17.883], [0.752, 2.815, 19.353], [-3.438, 5.776, 19.336], [-2.012, 1.849, 19.357], [-4.793, 9.65, 19.333], [-6.197, 4.749, 19.313], [-0.624, 6.768, 19.32], [0.068, 0.325, 20.744], [-4.135, 3.287, 20.758], [1.486, 5.257, 20.791], [-5.505, 7.223, 20.828], [-2.706, 8.192, 20.809], [-1.37, 4.32, 20.77]]}}, {"contact_face": "(100)", "contact_strains_percent": [1.7, -4.1], "area_angstrom2": 49.3, "formula": "Ag42In24P24", "electron_barrier_eV": 0.51, "hole_barrier_eV": 0.83, "interface_energy_J_per_m2": 0.78, "k_mesh": [4, 4, 1], "largest_force_eV_per_angstrom": 0.029, "relaxation_settled": true, "thickest_mixed_layer_angstrom": 0.0, "contact_atoms": 42, "contact_atoms_over_3.6_angstrom_from_the_semiconductors": 30, "structure_from_the_learned_potential": {"lattice_angstrom": [[0.0, 5.904, 0.0], [-8.349, 0.0, 0.0], [-3.533, -0.022, 40.22]], "species": ["Ag", "Ag", "Ag", "Ag", "Ag", "Ag", "Ag", "Ag", "Ag", "Ag", "Ag", "Ag", "P", "P", "In", "In", "In", "In", "P", "P", "P", "P", "In", "In", "In", "In", "P", "P", "In", "In", "P", "P", "In", "In", "P", "P", "In", "In", "P", "P", "In", "In", "P", "P", "In", "In", "P", "P", "In", "In", "P", "P", "P", "P", "In", "In", "In", "In", "P", "P", "Ag", "Ag", "Ag", "Ag", "Ag", "Ag", "Ag", "Ag", "Ag", "Ag", "Ag", "Ag", "Ag", "Ag", "Ag", "Ag", "Ag", "Ag", "Ag", "Ag", "Ag", "Ag", "Ag", "Ag", "Ag", "Ag", "Ag", "Ag", "Ag", "Ag"], "cartesian_positions_angstrom": [[-6.262, 3.608, -15.96], [-6.255, 0.701, -15.935], [-0.708, 3.678, -15.919], [-3.465, 3.662, -15.918], [-3.467, 0.765, -15.888], [-0.695, 0.782, -15.885], [-7.66, 5.057, -13.939], [-4.863, 5.036, -13.935], [-2.075, 2.446, -13.773], [-4.867, 2.176, -13.754], [-7.631, 2.2, -13.748], [-2.088, 5.3, -13.698], [-6.25, 1.559, -11.584], [-2.075, 1.519, -11.5], [-4.147, 0.016, -11.431], [-0.001, 0.018, -11.423], [-6.252, 2.944, -9.43], [-2.081, 2.962, -9.394], [-4.174, 4.424, -9.38], [-8.33, 4.42, -9.378], [-6.257, 1.485, -7.319], [-2.082, 1.478, -7.305], [-4.174, 5.914, -7.296], [0.008, 5.914, -7.297], [-2.087, 2.952, -5.218], [-6.262, 2.952, -5.218], [-4.174, 4.428, -5.218], [0.0, 4.428, -5.218], [0.0, 0.0, -3.131], [-4.174, 0.0, -3.131], [-2.087, 1.476, -3.131], [-6.262, 1.476, -3.131], [-6.262, 2.952, -1.044], [-2.087, 2.952, -1.044], [0.0, 4.428, -1.044], [-4.174, 4.428, -1.044], [-4.174, 0.0, 1.044], [0.0, 0.0, 1.044], [-6.262, 1.476, 1.044], [-2.087, 1.476, 1.044], [-2.087, 2.952, 3.131], [-6.262, 2.952, 3.131], [-4.174, 4.428, 3.131], [0.0, 4.428, 3.131], [0.0, 0.0, 5.218], [-4.174, 0.0, 5.218], [-2.087, 1.476, 5.218], [-6.262, 1.476, 5.218], [-6.265, 2.961, 7.298], [-2.099, 2.96, 7.299], [-0.006, 4.429, 7.304], [-4.18, 4.437, 7.32], [-6.266, 1.462, 9.374], [-2.108, 1.465, 9.377], [-0.015, 0.006, 9.395], [-4.187, 5.892, 9.434], [-6.292, 2.952, 11.426], [-2.089, 2.961, 11.428], [-0.012, 4.458, 11.495], [-4.193, 4.498, 11.583], [-0.052, 2.336, 13.696], [-5.613, 5.102, 13.75], [-2.846, 5.133, 13.75], [-0.052, 5.386, 13.767], [-2.831, 2.088, 13.93], [-5.628, 2.062, 13.936], [-1.44, 3.71, 15.883], [-7.018, 3.701, 15.886], [-1.432, 0.703, 15.912], [-7.025, 0.696, 15.92], [-4.229, 3.632, 15.931], [-4.228, 0.637, 15.956], [-0.053, 5.132, 18.02], [-5.623, 5.116, 18.028], [-2.831, 5.117, 18.027], [-0.054, 2.192, 17.992], [-5.626, 2.171, 18.006], [-2.829, 2.172, 18.006], [-7.01, 3.652, 20.11], [-4.228, 3.648, 20.11], [-1.442, 3.648, 20.11], [-7.01, 0.7, 20.106], [-4.229, 0.696, 20.107], [-1.443, 0.695, 20.107], [-5.617, 2.179, 22.197], [-2.838, 2.164, 22.188], [-0.046, 2.163, 22.189], [-5.617, 5.142, 22.225], [-2.841, 5.124, 22.211], [-0.043, 5.121, 22.211]]}, "structure_relaxed_in_r2scan": {"lattice_angstrom": [[0.0, 5.904, 0.0], [-8.349, 0.0, 0.0], [-3.586, -0.012, 40.238]], "species": ["Ag", "Ag", "Ag", "Ag", "Ag", "Ag", "Ag", "Ag", "Ag", "Ag", "Ag", "Ag", "P", "P", "In", "In", "In", "In", "P", "P", "P", "P", "In", "In", "In", "In", "P", "P", "In", "In", "P", "P", "In", "In", "P", "P", "In", "In", "P", "P", "In", "In", "P", "P", "In", "In", "P", "P", "In", "In", "P", "P", "P", "P", "In", "In", "In", "In", "P", "P", "Ag", "Ag", "Ag", "Ag", "Ag", "Ag", "Ag", "Ag", "Ag", "Ag", "Ag", "Ag", "Ag", "Ag", "Ag", "Ag", "Ag", "Ag", "Ag", "Ag", "Ag", "Ag", "Ag", "Ag", "Ag", "Ag", "Ag", "Ag", "Ag", "Ag"], "cartesian_positions_angstrom": [[-6.243, 3.577, -15.95], [-6.24, 0.693, -15.915], [-0.682, 3.657, -15.921], [-3.451, 3.651, -15.923], [-3.452, 0.767, -15.876], [-0.677, 0.771, -15.878], [-7.657, 5.03, -13.941], [-4.842, 5.019, -13.936], [-2.072, 2.456, -13.763], [-4.858, 2.156, -13.754], [-7.638, 2.169, -13.761], [-2.075, 5.292, -13.723], [-6.268, 1.552, -11.573], [-2.091, 1.537, -11.473], [-4.158, 0.031, -11.43], [-0.028, 0.021, -11.439], [-6.267, 2.95, -9.438], [-2.091, 2.973, -9.379], [-4.188, 4.426, -9.383], [-8.345, 4.426, -9.382], [-6.264, 1.491, -7.321], [-2.09, 1.478, -7.3], [-4.183, 5.916, -7.301], [0.003, 5.916, -7.302], [-2.087, 2.952, -5.218], [-6.262, 2.952, -5.218], [-4.174, 4.428, -5.218], [0.0, 4.428, -5.218], [0.0, 0.0, -3.131], [-4.174, 0.0, -3.131], [-2.087, 1.476, -3.131], [-6.262, 1.476, -3.131], [-6.262, 2.952, -1.044], [-2.087, 2.952, -1.044], [0.0, 4.428, -1.044], [-4.174, 4.428, -1.044], [-4.174, 0.0, 1.044], [0.0, 0.0, 1.044], [-6.262, 1.476, 1.044], [-2.087, 1.476, 1.044], [-2.087, 2.952, 3.131], [-6.262, 2.952, 3.131], [-4.174, 4.428, 3.131], [0.0, 4.428, 3.131], [0.0, 0.0, 5.218], [-4.174, 0.0, 5.218], [-2.087, 1.476, 5.218], [-6.262, 1.476, 5.218], [-6.255, 2.966, 7.3], [-2.093, 2.965, 7.301], [0.001, 4.429, 7.3], [-4.173, 4.442, 7.32], [-6.251, 1.471, 9.378], [-2.094, 1.472, 9.377], [0.001, 0.019, 9.378], [-4.171, 5.898, 9.438], [-6.283, 2.975, 11.426], [-2.062, 2.965, 11.438], [-0.0, 4.481, 11.468], [-4.173, 4.494, 11.57], [-0.046, 2.328, 13.717], [-5.606, 5.088, 13.748], [-2.825, 5.11, 13.758], [-0.042, 5.396, 13.758], [-2.813, 2.066, 13.932], [-5.629, 2.047, 13.932], [-1.438, 3.708, 15.871], [-7.012, 3.704, 15.869], [-1.434, 0.692, 15.912], [-7.013, 0.683, 15.92], [-4.225, 3.629, 15.907], [-4.222, 0.61, 15.942], [-0.06, 5.137, 18.03], [-5.627, 5.105, 18.034], [-2.831, 5.105, 18.038], [-0.054, 2.202, 17.97], [-5.626, 2.168, 18.0], [-2.838, 2.166, 17.991], [-7.021, 3.658, 20.121], [-4.24, 3.65, 20.116], [-1.448, 3.634, 20.115], [-7.017, 0.705, 20.109], [-4.241, 0.683, 20.113], [-1.449, 0.698, 20.112], [-5.632, 2.186, 22.2], [-2.86, 2.154, 22.19], [-0.064, 2.156, 22.196], [-5.636, 5.155, 22.26], [-2.853, 5.118, 22.236], [-0.066, 5.12, 22.23]]}}], "run_times": ["structure search with the learned potential PET-MAD, 5 runs (80 to 180 atoms): 432 to 884 s each on 16 vCPUs (AMD EPYC).", "r²SCAN relaxation in our DFT code, 4 runs (80 to 180 atoms): 63 to 286 s each on 16 vCPUs (AMD EPYC, Intel Xeon).", "r²SCAN single point in our DFT code (80 atoms): 301 s on 16 vCPUs (Intel Xeon).", "r²SCAN single point in our DFT code (180 atoms): 100 s on 60 vCPUs (AMD EPYC).", "r²SCAN single point in our DFT code, 2 runs (90 to 122 atoms): 98 to 175 s each on 16 vCPUs (AMD EPYC)."]}